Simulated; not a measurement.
{"formula": "RbNaS", "space_group": "P4/nmm", "property": "point defect", "of": {"defect": "Rb on Na's site"}, "method": {"name": "HSE06 supercell at one k-point, with the atoms held where r²SCAN+rVV10 left them after a search in PBEsol, and corrected for its size", "program": "VASP 6.6.1, with our DFT code for the band gap and the permittivities, and pydefect 0.10.1 for the correction"}, "notes": ["Charges from +2 to −2 were calculated, in a supercell of 48 atoms whose images lie 12.0 Å apart. There, at one mean-value k-point, away from Γ, VASP relaxed 17 defect structures with PBEsol, and then, with r²SCAN+rVV10, the best at each charge that the defect held. A relaxation stops, often at its first step in the second functional, once it is predicted to gain under 4 meV more in the first or 8 meV in the second, and that gain is counted. One that runs out of steps may have up to 50 meV left. The size correction (after Kumagai and Oba) uses a static permittivity of 6.9 to 7.6 by axis.", "An electron that might trap itself beside it wasn't sought.", "The remaining notes are on the crystal's structure and ground state.", "The gap in r²SCAN+rVV10 is typically 20 to 30% too narrow, by our tests."], "caution": "Some of these results are doubtful; see the notes after them.", "structure": {"origin_choice": 2, "cell": {"a": 4.664, "c": 7.508}, "sites": [["Rb", "2c", 0.25, 0.25, 0.3509], ["Na", "2a", 0.75, 0.25, 0], ["S", "2c", 0.25, 0.25, 0.7943]], "relaxed_in": "r²SCAN+rVV10", "starting_structure": "a measured one from the Crystallography Open Database"}, "values": {"stable_charges": null, "transition_levels": null}, "ground_state": {"method": "r²SCAN+rVV10", "program": "our DFT code", "energy_above_hull_meV_per_atom": 0, "magnetic_order": "none"}, "notes_on_the_results": {"notes": ["VASP then ran HSE06 on two of the defect's structures and on the perfect cell, with the atoms held. Those are the states that were stable in r²SCAN or might become so, and the hybrid hasn't tested any other charge. The valence-band top is the perfect cell's highest level, moved by r²SCAN's step from its k-point to the true top, and the gap of 3.5 eV is HSE06's by our DFT code.", "Its levels in HSE06 aren't settled, since the study in r²SCAN, with self-interaction taken out, traps a hole on it, and the hybrid binds it less than that study does, and by under 0.6 eV if at all, on a structure from that study.", "Counting from the valence-band top, the study from r²SCAN+rVV10's energies, in the same gap, has (+1/0) at 0.32 eV. That study's energy at a charge of +1 isn't plain r²SCAN's, whose self-interaction tends to spread a carrier. The trapped hole's energy is taken from its orbital, as calculated in the same structure without that carrier. Not all of that study's levels are settled.", "These further numbers aren't settled. A state at a charge of +1 isn't counted, since some of the charge is in a band. If it is counted, then by HSE06's own states, at +1 and 0, (+1/0) lies 0.07 eV inside the valence band, and the charge is 0 throughout the gap. The energy of so spread a hole depends on the cell. At its one k-point, the perfect crystal's highest filled level lies 0.10 eV below the valence-band top, and the hole gains up to 0.10 eV by exchange with itself.", "The remaining notes are on the crystal's structure and ground state.", "Learned potentials relaxed some other structures of this formula and put them higher, and DFT didn't calculate them, so one may still be lower."], "on_the_method": {"known_error": "This sort of defect wasn't checked systematically, but donors' levels deeper than 0.1 eV were 0.3 eV from measured ones on average, and anion vacancies' 0.5 eV."}}, "run_times": {"this_property": ["Our DFT code, r²SCAN single point, 2 runs (6 atoms): 6 s (75 k-points) and 9 s (256 k-points) on 4 vCPUs (AMD EPYC).", "Our DFT code, r²SCAN single point with band energies, 3 runs (6 atoms, 75 k-points): from 4 s (bands at 5 k-points) to 10 s (bands at 63 k-points) on 4 vCPUs (AMD EPYC), summing to 22 s.", "Our DFT code, HSE06 single point (6 atoms, 32 k-points): 8 s on 16 vCPUs (Intel Xeon).", "Our DFT code, r²SCAN single point with band energies (6 atoms, 128 k-points, bands at 4 k-points): 5 s on 4 vCPUs (Intel Xeon).", "Our DFT code, r²SCAN DFPT Γ-point phonons, permittivity and Born charges with their ground state (6 atoms, 75 k-points, further k-points of its own for the field's response): 22 s on 4 vCPUs (Intel Xeon).", "pydefect, finite-size charge corrections, 17 runs: 2 to 3 s each on 4 vCPUs, summing to 40 s.", "Its runs, timed or not, include those on the perfect crystal, and the semilocal search for the defect's structures."]}}